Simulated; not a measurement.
{"formula": "CuTiO3", "space_group": "P-1", "property": "band gap", "method": {"name": "HSE06, without phonons or spin–orbit coupling", "program": "dft", "known_error": "In our tests on nine magnetic oxides of copper, HSE06's gap was always wider than the measured one, by 1.4 eV on average."}, "notes": ["Whether the gap is direct is judged in the zone of the magnetic cell, which is twice as large as the crystal's primitive cell and folds its bands.", "Excitations within a partly filled d shell can absorb light far below this gap.", "The remaining notes are on the crystal's structure and ground state.", "r²SCAN can choose the wrong magnetic order, or give one to a crystal that really has none."], "structure": {"cell": {"a": 4.893, "b": 5.1, "c": 5.256, "alpha": 65.58, "beta": 88.07, "gamma": 63.66}, "sites": [["Cu", "2i", 0.1475, 0.2056, 0.4499], ["Ti", "2i", 0.3532, 0.791, 0.0546], ["O", "2i", 0.0454, 0.0026, 0.2476], ["O", "2i", 0.3128, 0.2398, 0.7609], ["O", "2i", 0.3889, 0.3765, 0.2067]], "relaxed_in": "r²SCAN", "starting_structure": "a calculated one from the Alexandria database"}, "values": {"band_gap_eV": 3.39, "gap_type": "indirect", "least_direct_gap_eV": 3.65, "sizes_of_the_largest_moments_within_atomic_spheres_μB": {"Cu": 0.75, "O": 0.11}}, "ground_state": {"method": "r²SCAN", "program": "dft", "energy_above_hull_meV_per_atom": 50, "band_gap_eV": 1.19, "magnetic_order": "antiferromagnetic"}, "run_times": {"this_property": ["HSE06 single point with band energies (20 atoms, 40 k-points, bands at 6 k-points, spin-polarised): 60 s on 16 vCPUs (AMD EPYC)."]}}